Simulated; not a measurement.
{"formula": "V4Zn5", "space_group": "I4/mmm", "property": "magnetic moments under pressure", "method": {"name": "r²SCAN, from cells of slightly less and more volume with the shape and atoms relaxed, at 0 K", "program": "dft", "known_error": "In our tests of r²SCAN on three strongly magnetic metals, the net moment's fall with pressure was within 12% of the measured one in two of them, but three times too small in YFe₂, and in 29 crystals whose d ln m/d ln V was 1 or more, another meta-GGA found no magnetic order in half, and typically differed by a factor of two in the rest."}, "caution": "The crystal's structure or ground state is in some doubt; see the notes after the results.", "structure": {"cell": {"a": 8.727, "c": 3.244}, "sites": [["V", "8i", 0.3421, 0, 0], ["Zn", "2a", 0, 0, 0], ["Zn", "8h", 0.3304, 0.3304, 0]], "relaxed_in": "r²SCAN", "starting_structure": "a calculated one from the Materials Project"}, "values": {"log_moment_slope_with_log_volume": 8.36, "hydrostatic_bulk_modulus_GPa": 115}, "ground_state": {"method": "r²SCAN", "program": "dft", "energy_above_hull_meV_per_atom": 39, "magnetic_order": "antiferromagnetic"}, "notes_on_the_results": {"notes": ["With 2% less and more volume (steps of 0.02 in ln V), and the shape and atoms relaxed, in the same magnetic order, the pressure changes by +2.40 and −2.20 GPa, which is a bulk modulus of 115 GPa. Each 1% of volume changes a by 0.30% and c by 0.41%.", "The integral of the spin density's size, which is 0.45 μB per atom, changes by −18.07% when squeezed and by +15.38% when stretched, so d ln m/d ln V is 8.36.", "The remaining notes are on the crystal's structure and ground state.", "DFT often gives a metal weak moments that the real one lacks, so this one's may not be real."]}, "run_times": {"this_property": ["r²SCAN relaxation in a fixed cell, 5 runs (9 atoms, 768 k-points, spin-polarised): from 18 s (1 step) to 75 s (3 steps) on 16 vCPUs, summing to 3.0 min."]}}